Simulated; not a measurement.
{"formula": "Ba2MgGa2P4", "space_group": "C2/m", "property": "point defect", "of": {"defect": "Li on Mg's site"}, "method": {"name": "HSE06 supercell at one k-point, with the atoms held where r²SCAN left them after a search in PBEsol, and corrected for its size", "program": "VASP 6.6.1, with our DFT code for the band gap and the permittivities, and pydefect 0.10.1 for the correction"}, "notes": ["Charges from +1 to −1 were calculated, in a supercell of 54 atoms whose images lie 10.6 Å apart. There, at one mean-value k-point, away from Γ, VASP relaxed nine defect structures with PBEsol, and then, with r²SCAN, the best at each charge that the defect held. A relaxation stops, often at its first step in the second functional, once it is predicted to gain under 4 meV more in the first or 8 meV in the second, and that gain is counted. One that runs out of steps may have up to 50 meV left. The size correction (after Kumagai and Oba) uses a static permittivity of 18 to 36 by axis.", "This Li has no valence electron left to give once the defect's charge is −1, so at +1 the further holes are on the host's atoms. Only the nearest neighbours are listed, so longer bonds may be left out."], "structure": {"cell": {"a": 15.57, "b": 3.944, "c": 7.37, "beta": 108.85}, "sites": [["Ba", "4i", 0.1223, 0, 0.5443], ["Mg", "2a", 0, 0, 0], ["Ga", "4i", 0.3335, 0, 0.0152], ["P", "4i", 0.214, 0, 0.1839], ["P", "4i", 0.4794, 0, 0.2307]], "relaxed_in": "r²SCAN", "starting_structure": "a calculated one from the Alexandria database"}, "values": {"host_band_gap_eV": 0.91, "stable_charges": [1, -1], "transition_levels": [{"charges": "+1/-1", "above_valence_band_eV": 0.6, "below_conduction_band_eV": 0.31}]}, "ground_state": {"method": "r²SCAN", "program": "our DFT code", "energy_above_hull_meV_per_atom": 72, "magnetic_order": "none"}, "notes_on_the_results": {"notes": ["VASP then ran HSE06 on two of the defect's structures and on the perfect cell, with the atoms held. Those are the states that were stable in r²SCAN or might become so, and the hybrid hasn't tested any other charge. The valence-band top is the perfect cell's highest level, moved by r²SCAN's step from its k-point to the true top, and the gap of 0.9 eV is HSE06's by our DFT code.", "As the Fermi level rises through the gap, the defect's charge goes from +1 to −1. (+1/−1) lies 0.60 eV above the valence-band top and 0.31 eV below the conduction-band bottom. It takes more than one electron at once (negative U), and there the charge 0 lies 0.30 eV higher by a hydrogen-like estimate.", "Counting from the valence-band top, the study from r²SCAN's energies, in the same gap, has (+1/−1) at 0.59 eV.", "At a charge of −1, it has 6 P at 2.70 to 3.22 Å and 4 Ga at 3.23 to 3.27 Å, where Mg had 6 P at 2.69 to 3.17 Å and 4 Ga at 3.29 Å. At a charge of +1, it has 6 P at 2.52 to 3.26 Å, where Mg had 6 P at 2.69 to 3.17 Å, and lies 0.4 Å off the site, and two P have formed a bond of 2.30 Å.", "The remaining notes are on the crystal's structure and ground state.", "At its size, the gap in r²SCAN is typically 20 to 40% too narrow, by our tests, and can be under half the real one."], "on_the_method": {"known_error": "Only two deep acceptors' levels were checked, which were 0.06 and 0.13 eV deeper than measured."}}, "run_times": {"this_property": ["Our DFT code, r²SCAN single point (9 atoms, 48 k-points): 11 s on 4 vCPUs (AMD EPYC).", "Our DFT code, HSE06 single point with band energies (9 atoms, 80 k-points, bands at 5 k-points): 2.4 min on 16 vCPUs (AMD EPYC).", "Our DFT code, r²SCAN single point with band energies (9 atoms, 96 k-points, bands at 4 k-points): 13 s on 4 vCPUs (AMD EPYC).", "Our DFT code, r²SCAN DFPT Γ-point phonons, permittivity and Born charges with their ground state (9 atoms, 135 k-points, 450-point k-mesh for the density and further k-points of its own for the field's response): 72 s on 16 vCPUs (AMD EPYC).", "pydefect, finite-size charge corrections, 10 runs: 2 to 3 s each on 4 vCPUs (AMD EPYC), summing to 22 s.", "Its runs, timed or not, include those on the perfect crystal, and the semilocal search for the defect's structures."]}}